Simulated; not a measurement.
{"formula": "Rb2MnSnCl6", "space_group": "Fm-3m", "property": "band gap", "method": {"name": "HSE06, without phonons or spin–orbit coupling, but for the values that name the coupling", "program": "dft", "known_error": "We have no test on such magnets, and in our tests on 44 magnetic insulators of 3d metals HSE06 missed the measured gap by 0.7 eV on average."}, "notes": ["Whether the gap is direct is judged in the zone of the magnetic cell, which is twice as large as the crystal's primitive cell and folds its bands.", "Excitations within a partly filled d shell can absorb light far below this gap.", "That is with the moments along c, and is only an estimate, since a magnet's band edges may be other states in the two methods.", "The remaining notes are on the crystal's structure and ground state.", "r²SCAN+U+rVV10 can choose the wrong magnetic order, or give one to a crystal that really has none."], "values": {"band_gap_eV": 3.33, "gap_type": "indirect", "least_direct_gap_eV": 3.44, "band_gap_with_spin_orbit_eV": 3.29, "sizes_of_the_largest_moments_within_atomic_spheres_μB": {"Mn": 4.45}}, "structure": {"cell": {"a": 10.526}, "sites": [["Rb", "8c", 0.25, 0.25, 0.25], ["Mn", "4a", 0, 0, 0], ["Sn", "4b", 0.5, 0.5, 0.5], ["Cl", "24e", 0.238, 0, 0]], "relaxed_in": "r²SCAN+U+rVV10 (U = 1.7 eV on Mn)", "starting_structure": "a calculated one from the Alexandria database"}, "ground_state": {"method": "r²SCAN+U+rVV10", "program": "dft", "energy_above_hull_meV_per_atom": 41, "band_gap_eV": 2.82, "band_gap_with_spin_orbit_eV": 2.78, "magnetic_order": "antiferromagnetic"}, "notes_on_the_results": {"notes": ["The gap with spin–orbit coupling is HSE06's, less the 0.04 eV that the coupling takes from the gap in r²SCAN+U+rVV10 on this structure."]}, "run_times": {"this_property": ["HSE06 single point with band energies (20 atoms, 16 k-points, bands at 2 k-points, spin-polarised): 48 s on 16 vCPUs (Intel Xeon)."]}}